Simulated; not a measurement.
{"formula": "La3Al4Sn2", "space_group": "C2/m", "property": "electric field gradients and quadrupole couplings", "method": {"name": "r²SCAN", "program": "dft", "known_error": "In our tests on 74 crystals, 83 quadrupole couplings of various elements lay typically 10% from the measured ones, and within 25% four times in five, though small ones can be far off."}, "notes": ["The gradients are for atoms at rest. Vzz is the tensor's principal value of largest size. A coupling is the size of eQVzz/h, for the isotope's tabulated quadrupole moment Q (Stone, IAEA, INDC(NDS)-0833, 2021). A site's number counts its element's sites in the structure's order.", "Spin–orbit coupling is left out, which can move the gradients at and beside Sn. In our tests it moved some heavy elements' by next to nothing, and Bi's in Bi₂Se₃ by over half."], "caution": "Some of these results are doubtful; see the notes after them.", "structure": {"cell": {"a": 11.936, "b": 4.511, "c": 9.021, "beta": 101.36}, "sites": [["La", "2a", 0, 0, 0], ["La", "4i", 0.335, 0, 0.3305], ["Al", "4i", 0.0445, 0, 0.3855], ["Al", "4i", 0.2699, 0, 0.9472], ["Sn", "4i", 0.3837, 0, 0.72]], "relaxed_in": "r²SCAN", "starting_structure": "a calculated one from the Alexandria database"}, "values": {"sites": {"La1": {"Vzz_1e21_V_per_m2": -4.21, "asymmetry": 0.71, "isotope": "139La", "quadrupole_coupling_size_MHz": 21.0, "highest_NQR_line_MHz": 4.25}, "La2": {"Vzz_1e21_V_per_m2": 3.12, "asymmetry": 0.63, "isotope": "139La", "quadrupole_coupling_size_MHz": 15.6, "highest_NQR_line_MHz": 3.19}, "Al1": {"Vzz_1e21_V_per_m2": 0.9, "asymmetry": 0.65, "Vzz_axis": "along b", "isotope": "27Al", "quadrupole_coupling_size_MHz": 3.21, "highest_NQR_line_MHz": 0.9}, "Al2": {"Vzz_1e21_V_per_m2": -1.12, "asymmetry": 0.82, "Vzz_axis": "along b", "isotope": "27Al", "quadrupole_coupling_size_MHz": 3.97, "highest_NQR_line_MHz": 1.08}, "Sn": {"Vzz_1e21_V_per_m2": -6.43, "asymmetry": 0.04}}}, "ground_state": {"method": "r²SCAN", "program": "dft", "energy_above_hull_meV_per_atom": 0, "magnetic_order": "none"}, "notes_on_the_results": {"notes": ["By Löwdin's projections, Al1's p orbital along the axis of Vzz holds 0.69 electrons, and the two across it 0.81 each on average; Al2's p orbital along the axis of Vzz holds 0.79 electrons, and the two across it 0.78 each on average. These counts move charge from anions to cations, so they compare only between sites with like neighbours, and to about 0.03 electron. In our tests an imbalance of under 0.2 electron followed the gradient poorly.", "At La1, La2 and Sn, a coarser mesh of k-points may change the gradient by up to a quarter, or by 0.04 × 10²¹ V/m² where it is small.", "Where the asymmetry is near 1, Vzz's sign and axis say little."]}, "run_times": {"this_property": ["r²SCAN single point with electric field gradients, 2 runs (9 atoms): 17 s (784 k-points) and 26 s (1,728 k-points) on 16 vCPUs (AMD EPYC).", "r²SCAN single point (9 atoms, 432 k-points): 18 s on 16 vCPUs (AMD EPYC).", "Together these used 16 vCPU-minutes."]}}